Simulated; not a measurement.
{"formula": "Mg14CoCrO16", "space_group": "Pmmm", "property": "relaxed structure and formation energy", "method": {"name": "r²SCAN+U (U = 2.3 eV on Co and 1 eV on Cr)", "program": "dft", "known_error": "On oxides and halides with a U in our tests, it missed measured formation enthalpies by 0.03 eV per atom and volumes by 1% on average. Its competing phases and elements may have used any of our builds. Put on one zero, their energies agreed within 0.13 meV per atom in nine of ten, but about one magnetic run in fifty ended in another state."}, "notes": ["A learned potential took the relaxation's first steps, and DFT finished it. No distortion of lower symmetry was looked for, except any that an order of spins or orbitals brings, so the crystal may be unstable against one.", "The hull is built from a list of measured and predicted phases of these elements, in the same method. Most of those were relaxed by a learned potential and then loosely by DFT, which in a few left the potential's cell as it was.", "The energies of the metals with a U, and of O₂, F₂ and Cl₂, each have a shift that is fitted to measured formation enthalpies.", "The states at the Fermi level are averaged over about 0.1 eV.", "A label such as Mg1 counts that element's sites, in the structure's order.", "The formation energy is relative to hcp Mg, Co's fitted energy, Cr's fitted energy and O₂'s fitted energy.", "r²SCAN+U can choose the wrong magnetic order, or give one to a crystal that really has none."], "caution": "Some of these results are doubtful; see the notes after them.", "structure": {"cell": {"a": 4.214, "b": 8.411, "c": 8.441}, "sites": [["Mg", "1a", 0, 0, 0], ["Mg", "1c", 0, 0, 0.5], ["Mg", "2o", 0.5, 0.2518, 0], ["Mg", "2p", 0.5, 0.2496, 0.5], ["Mg", "2s", 0.5, 0, 0.2488], ["Mg", "2t", 0.5, 0.5, 0.2447], ["Mg", "4u", 0, 0.2509, 0.2459], ["Co", "1e", 0, 0.5, 0], ["Cr", "1g", 0, 0.5, 0.5], ["O", "1b", 0.5, 0, 0], ["O", "1d", 0.5, 0, 0.5], ["O", "1f", 0.5, 0.5, 0], ["O", "1h", 0.5, 0.5, 0.5], ["O", "2m", 0, 0.2411, 0], ["O", "2n", 0, 0.2539, 0.5], ["O", "2q", 0, 0, 0.2533], ["O", "2r", 0, 0.5, 0.2638], ["O", "4v", 0.5, 0.2509, 0.2506]], "relaxed_in": "r²SCAN+U (U = 2.3 eV on Co and 1 eV on Cr)", "before_relaxation": {"source": "a calculated one from the Materials Project", "space_group": "Pmmm", "cell": {"a": 4.27, "b": 8.521, "c": 8.547}, "sites": [["Mg", "1a", 0, 0, 0], ["Mg", "1c", 0, 0, 0.5], ["Mg", "2o", 0.5, 0.2521, 0], ["Mg", "2p", 0.5, 0.2494, 0.5], ["Mg", "2s", 0.5, 0, 0.2488], ["Mg", "2t", 0.5, 0.5, 0.2447], ["Mg", "4u", 0, 0.2511, 0.2459], ["Co", "1e", 0, 0.5, 0], ["Cr", "1g", 0, 0.5, 0.5], ["O", "1b", 0.5, 0, 0], ["O", "1d", 0.5, 0, 0.5], ["O", "1f", 0.5, 0.5, 0], ["O", "1h", 0.5, 0.5, 0.5], ["O", "2m", 0, 0.242, 0], ["O", "2n", 0, 0.253, 0.5], ["O", "2q", 0, 0, 0.2529], ["O", "2r", 0, 0.5, 0.2616], ["O", "4v", 0.5, 0.2509, 0.2506]]}}, "values": {"formation_energy_eV_per_atom": -2.846, "energy_above_hull_meV_per_atom": 53, "band_gap_eV": 0.0, "states_at_fermi_level_per_eV_per_atom": 0.05, "unenhanced_sommerfeld_coefficient_mJ_per_K2_per_mol_of_atoms": 0.12, "density_g_per_cm3": 3.93, "volume_Å3_per_atom": 9.35, "magnetic_order": "ferromagnetic", "kind_of_order_is_decided_in_this_method": false, "net_moment_μB_per_formula_unit": 5.7, "dimensions_of_bonding": 3, "is_polar": false, "nearest_neighbours_Å": {"Cr–O": 1.99, "Mg–O": 2.03, "Co–O": 2.11}, "neighbours": {"Mg1, Mg2, Mg3, Mg4, Mg5, Mg6 and Mg7": "6 O at 2.03 to 2.15 Å [MgO₆ octahedron, angles 85 to 96°]", "Co": "6 O (2 at 2.11, 2 at 2.18 and 2 at 2.23 Å) [CoO₆ octahedron]", "Cr": "6 O (2 at 1.99, 2 at 2.07 and 2 at 2.11 Å) [CrO₆ octahedron]", "O1, O2, O7 and O9": "6 Mg at 2.08 to 2.14 Å", "O3": "4 Mg (2 at 2.07 and 2 at 2.09 Å) and 2 Co at 2.11 Å", "O4": "4 Mg (2 at 2.11 and 2 at 2.15 Å) and 2 Cr at 2.11 Å", "O5": "5 Mg (1 at 2.03, 2 at 2.08 and 2 at 2.11 Å) and 1 Co at 2.18 Å", "O6": "1 Cr at 2.07 Å and 5 Mg (2 at 2.11, 1 at 2.14 and 2 at 2.15 Å)", "O8": "1 Cr at 1.99 Å, 4 Mg (2 at 2.10 and 2 at 2.11 Å) and 1 Co at 2.23 Å"}, "shortest_distances_of_other_pairs_Å": {"Mg–Mg": 2.94, "Mg–Co": 2.95, "Mg–Cr": 2.98}, "lowest_mixture_of_other_formulas": [{"formula": "MgO", "space_group": "Fm-3m", "share_of_atoms": 0.875, "formation_energy_eV_per_atom": -3.047, "structure_is_from": "the Materials Project"}, {"formula": "CoCr2O4", "space_group": "Fd-3m", "share_of_atoms": 0.109, "formation_energy_eV_per_atom": -2.13, "structure_is_from": "the Materials Project"}, {"formula": "Co", "share_of_atoms": 0.016}], "energy_above_that_mixture_meV_per_atom": 53}, "notes_on_the_results": {"notes": ["Through its 6 O, each Mg shares edges with 8 to 12 Mg, 0 to 2 Co and 0 to 2 Cr, and corners with 4 to 6 Mg (Mg–O–Mg 171 to 180°), 0 to 2 Co and 0 to 2 Cr. Through its 6 O, Co shares edges with 12 Mg, and corners with 2 Mg, 2 Co (Co–O–Co 180°) and 2 Cr. Through its 6 O, Cr shares edges with 12 Mg, and corners with 2 Mg, 2 Co and 2 Cr (Cr–O–Cr 180°).", "Another structure of this formula, one from the Materials Project in space group P4/mmm, lies 4 meV per atom above the crystal, which counts as a tie, and has nearly the same volume.", "The lowest calculated mixture of competing phases rests on the fitted energy of Co, with which that metal's compounds are usually off by 0.1 eV for each of its atoms, and seldom by over 0.3. Alloys and other metal-rich compounds of Co are left out in r²SCAN+U, and one of them might lower the mixture.", "The magnetic order is undecided, since the lowest states are too close to rank with confidence.", "Occupations of the d shells' natural orbitals, out of 1 for each spin, with U = 2.3 eV on Co and 1 eV on Cr: Co, majority 1.00, 0.99 × 3, 0.98 and minority 0.98 × 2, 0.66, 0.09, 0.06; Cr, majority 0.99 × 3, 0.56, 0.30 and minority 0.21, 0.17, 0.09 × 2, 0.07.", "The electrons with a U may settle in several states, and this is the lowest that a search found in this cell.", "The crystal comes out as a metal with its U, which suits insulators: a U favours moments, and an order of charges or orbitals that would open a gap can be missed."]}, "run_times": {"relaxation_and_ground_state": ["The learned potential PET-OMat, first guess at the structure, which DFT may not use (32 atoms): 12 s on 4 vCPUs (AMD EPYC).", "r²SCAN+U single point, 5 runs (32 atoms): from 40 s (90 k-points, light settings) to 64 s (32 k-points, spin-polarised) on 4 vCPUs (AMD EPYC), summing to 4.4 min.", "r²SCAN+U single point, 11 runs (spin-polarised): from 27 s (32 atoms, 90 k-points, light settings) to 3.2 min (32 atoms, 720 k-points) on 16 vCPUs (AMD EPYC), summing to 13 min.", "r²SCAN+U single point (64 atoms, 360 k-points, spin-polarised): 5.1 min on 32 vCPUs (AMD EPYC).", "r²SCAN+U search for the lowest filling of the orbitals, 2 runs (32 atoms, 8 k-points, spin-polarised, light settings): 24 s to 1.7 min each on 4 vCPUs (AMD EPYC).", "r²SCAN+U relaxation, 2 runs (spin-polarised): 49 s (32 atoms, 160 k-points, 6 steps) and 3.3 min (64 atoms, 90 k-points, 14 steps) on 16 vCPUs (AMD EPYC).", "r²SCAN+U single point (32 atoms, 32 k-points, spin-polarised): 33 s on 4 vCPUs (AMD EPYC).", "r²SCAN+U single point, 10 runs (spin-polarised): from 17 s (32 atoms, 90 k-points, light settings) to 2.5 min (64 atoms, 360 k-points) on 16 vCPUs (AMD EPYC), summing to 8.1 min.", "r²SCAN+U relaxation (32 atoms, 720 k-points, spin-polarised, 5 steps): 8.5 min on 16 vCPUs (AMD EPYC).", "r²SCAN+U relaxation (64 atoms, 360 k-points, spin-polarised, 5 steps): 18 min on 32 vCPUs (AMD EPYC).", "r²SCAN+U single point with band energies, 3 runs (32 atoms, 720 k-points, spin-polarised): from 91 s (bands at 19 k-points) to 3.7 min (bands at 158 k-points) on 16 vCPUs (AMD EPYC), summing to 8.1 min.", "Together these used 24 vCPU-hours."]}}